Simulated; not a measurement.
{"formula": "CaIn", "space_group": "I4/mmm", "property": "surface energy and work function", "of": {"face": "(0 0 1)", "terminations": ["4 In, with Ca at 1.73 Å beneath it as cut", "Ca, with 2 Ca at 0.35 Å beneath it as cut"]}, "method": {"name": "r²SCAN on a slab", "program": "dft", "known_error": "In our r²SCAN tests, work functions were 0.2 eV too low on average and up to 0.7 (37 faces of 16 crystals), and five elements' mean surface energies within 21% of measurement; compounds' are untested."}, "notes": ["The surface stress is rough: in our test on one face of a metal, it went from 0.8 to 1.9 N/m with the mesh and the thickness.", "The cut breaks 29.5 Ca–In (3.33 to 3.41 Å) and 1.8 Ca–Ca (3.47 Å) bonds per nm², for the two new faces together.", "The slab's two sides differ, so its energy and stress are their means, and any pair of numbers is in the order of the terminations.", "The slab is bare and stoichiometric. A learned potential (PET-OMat) chose its cut and starting positions, from which r²SCAN relaxed it, with its middle held. A reconstruction may have been missed, and no other thickness was tried."], "structure": {"cell": {"a": 7.361, "c": 8.34}, "sites": [["Ca", "4d", 0, 0.5, 0.25], ["Ca", "4e", 0, 0, 0.2078], ["In", "8h", 0.2822, 0.2822, 0]], "relaxed_in": "r²SCAN", "starting_structure": "a calculated one from the Materials Project", "slab": {"atoms": 24, "thickness_A": 12.5, "surface_cell": {"a": 7.36, "b": 7.36, "gamma": 90.0}}}, "values": {"mean_surface_energy_J_per_m2": 0.96, "work_function_eV": [4.17, 3.03], "mean_tensile_surface_stress_averaged_over_directions_N_per_m": -0.1, "outer_atoms_move_out_from_slab_middle_A": [{"In": -0.17}, {"Ca": -0.05}]}, "ground_state": {"method": "r²SCAN", "program": "dft", "energy_above_hull_meV_per_atom": 0, "magnetic_order": "none"}, "notes_on_the_results": {"notes": ["Another cut of this face gives 0.94 J/m².", "Another cut of this face gives 0.95 J/m², as the mean of its two sides."]}, "run_times": {"this_property": ["The learned potential PET-OMat, first guess at the structure, which DFT may not use (8 atoms): 9 s on 4 vCPUs (AMD EPYC).", "The learned potential PET-OMat, screening and relaxations of candidate slabs, 3 runs (at most 112 atoms): from 28 s (1 face) to 2.4 min (12 faces) on 16 vCPUs, summing to 3.4 min.", "r²SCAN relaxation in a fixed cell, 6 runs (cell with vacuum): from 22 s (24 atoms, 25 k-points, 4 steps) to 55 s (48 atoms, 15 k-points, 4 steps) on 16 vCPUs (AMD EPYC), summing to 3.2 min.", "r²SCAN single point, 7 runs: from 25 s (24 atoms, 64 k-points, cell with vacuum) to 80 s (48 atoms, 32 k-points, cell with vacuum) on 16 vCPUs, summing to 4.4 min.", "r²SCAN single point, 3 runs (8 atoms): from 14 s (1,024 k-points) to 32 s (972 k-points) on 4 vCPUs (AMD EPYC), summing to 77 s.", "Together these used 3.0 vCPU-hours.", "These runs were for 6 cuts of its faces together."]}}